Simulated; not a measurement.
{"formula": "YAu", "space_group": "Cmcm", "property": "Raman spectrum", "method": {"name": "harmonic modes at Γ, from force constants by perturbation theory in r²SCAN", "program": "The DFT code, with our own scripts for the modes and their symmetries", "known_error": "In our tests on 8 metals, half of 23 measured Raman lines were met within 2.1%, but three were 13 to 15% off."}, "notes": ["The lines' areas aren't calculated.", "The k-points can move a metal's low modes far: in our tests a denser mesh raised one by half in one metal, and made a large imaginary one real in another.", "The values leave out spin–orbit coupling."], "caution": "Some of these results are doubtful; see the notes after them.", "structure": {"cell": {"a": 3.742, "b": 10.964, "c": 4.638}, "sites": [["Y", "4c", 0, 0.1383, 0.25], ["Au", "4c", 0, 0.4125, 0.25]], "relaxed_in": "r²SCAN", "starting_structure": "a calculated one from the Materials Project"}, "values": {"lines_allowed_by_symmetry": 6, "strongest_line_cm-1": null, "strongest_line_percent_of_area": null, "strongest_line_efficiency_1e-9_per_cm_per_sr": null, "total_efficiency_1e-9_per_cm_per_sr": null, "lines": [{"frequency_cm-1": 70, "symmetry": "B1g", "kinetic_energy_and_motion": "Au 95%"}, {"frequency_cm-1": 82, "symmetry": "B3g", "kinetic_energy_and_motion": "Au 81%, Y 19%"}, {"frequency_cm-1": 87, "symmetry": "Ag", "kinetic_energy_and_motion": "Au 94%"}, {"frequency_cm-1": 111, "symmetry": "B1g", "kinetic_energy_and_motion": "Y 95%"}, {"frequency_cm-1": 149, "symmetry": "B3g", "kinetic_energy_and_motion": "Y 81%, Au 19%"}, {"frequency_cm-1": 155, "symmetry": "Ag", "kinetic_energy_and_motion": "Y 94%"}], "optical_modes_by_where_symmetry_allows_them": {"Raman": "2Ag + 2B1g + 2B3g", "infrared": "B1u + B2u + B3u"}}, "ground_state": {"method": "r²SCAN", "program": "dft", "energy_above_hull_meV_per_atom": 0, "magnetic_order": "none"}, "notes_on_the_results": {"notes": ["In r²SCAN the crystal has no gap, so any laser would be in resonance.", "A separate calculation of its harmonic spectrum, by frozen waves, found no imaginary mode at its own wavevectors."]}, "run_times": {"this_property": ["r²SCAN DFPT Γ-point phonons with their ground state (4 atoms, 2,160 k-points): 4.8 min on 16 vCPUs (AMD EPYC)."]}}